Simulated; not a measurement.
{"formula": "KAgF3", "space_group": "Pnma", "property": "lattice thermal conductivity", "of": {"temperature_K": 300}, "method": {"name": "the phonons' Boltzmann equation with three-phonon, four-phonon and isotope scattering but none by spins, and wave-like tunnelling between branches, on forces from r²SCAN", "program": "The DFT code, phono3py 4.13 and FourPhonon 1.3, with our own scripts for the force constants", "known_error": "In our tests near 300 K, some in PBEsol, crystals that were too anharmonic for this method or had imaginary modes came out at 0.3 to 4 times the measured value."}, "notes": ["The forces are those of the antiferromagnetic state that was calculated, at 0 K. Heat that the spins carry is left out, and so is their scattering of phonons. That scattering would lower the lattice's part, above all where the spins are disordered. In our test at 300 K, MnF₂, MnO and MnTe, and NiO and Fe₂O₃ with a U, came out at 0.7 to 1.4 times their measured conductivities, but Cr₂O₃ at 3.4 times.", "An element's sites are numbered in the order in which the structure lists them.", "Wavevectors q are in the reciprocal axes of the conventional cell.", "The remaining notes are on the crystal's structure and ground state.", "r²SCAN can choose the wrong magnetic order, or give one to a crystal that really has none."], "caution": "Some of these results are doubtful; see the notes after them.", "values": {"conductivity_W_per_m_K": null}, "structure": {"cell": {"a": 6.371, "b": 8.358, "c": 6.039}, "sites": [["K", "4c", 0.0553, 0.25, 0.5113], ["Ag", "4a", 0, 0, 0], ["F", "4c", -0.0166, 0.25, 0.067], ["F", "8d", 0.1869, 0.5347, 0.2785]], "relaxed_in": "r²SCAN", "starting_structure": "a measured one from the Crystallography Open Database"}, "ground_state": {"method": "r²SCAN", "program": "dft", "energy_above_hull_meV_per_atom": 0, "magnetic_order": "antiferromagnetic"}, "notes_on_the_results": {"notes": ["The conductivity isn't settled, since at 300 K the calculated widths of its phonons are on average 9.3% of their frequencies, and we trust this perturbation theory only up to 8%. Without four-phonon scattering, whose calculated rates are unsure once they are so high, the mean width would be 6.2%. The fitted force constants give no imaginary phonon.", "The solution itself came to 1.15 W/(m K), as a mean over directions. That and the figures below may be far off, and count as no values. In our tests, crystals that were too anharmonic mostly came out at 0.4 to 0.9 times their measured conductivities, but CuI at 4 times. The force constants were fitted to the forces in 70 randomly displaced supercells, without the long-range forces of Born charges, for which the crystal's gap in r²SCAN is too narrow.", "By direction, the solution came to 0.92 W/(m K) along a, 1.57 along b and 0.97 along c.", "The heat capacity is 2.37 MJ/(m³ K). In displacements as large as classical thermal motion's, the cubic forces are 28% of the harmonic ones. The strongest bonds set that figure, which says little of a loosely held atom. Over all the modes, most of which carry little heat, the phonons' widths are on average 9.3% of their frequencies, and would be 6.2% without four-phonon scattering. Four-phonon collisions make 19% of the scattering of those that carry the heat.", "Half of the heat is carried by phonons below 50 cm⁻¹, and nine tenths below 376, in a spectrum that reaches 457. Half is carried by free paths of over 2.5 nm, in modes that hold 2.7% of the heat capacity. Half is carried by phonons that are faster than 1.9 km/s, and half by those that live longer than 1.5 ps. These medians follow whichever modes still carry the heat, so more scattering can raise them.", "By frequency, in steps of 50 cm⁻¹ from zero, the shares of the heat are 48, 18, 7, 3, 3, 1, 8 and 8%, with 4% above 400. By branch, counted from the lowest at each wavevector, the first 6 carry 21, 16, 17, 3, 2 and 1%, and the other 54 together 40%.", "These are the 8 modes with the largest shares of the heat on this mesh of 315 wavevectors, each with its number of equivalent wavevectors, its frequency, speed and lifetime, and their joint share: branch 3 at q = (0, 0, 1/9), ×2, 22 cm⁻¹, 3.6 km/s, 13 ps, 2.6%; branch 3 at q = (1/7, 0, 0), ×2, 27 cm⁻¹, 3.5 km/s, 9.8 ps, 2.5%; branch 3 at q = (1/7, 0, 1/9), ×4, 38 cm⁻¹, 3.8 km/s, 3.9 ps, 1.8%; branch 1 at q = (1/7, 1/5, 1/9), ×8, 21 cm⁻¹, 1.8 km/s, 8.5 ps, 1.7%; branch 3 at q = (1/7, 1/5, 1/9), ×8, 50 cm⁻¹, 3.8 km/s, 1.6 ps, 1.5%; branch 1 at q = (1/7, 0, 0), ×2, 13 cm⁻¹, 1.7 km/s, 24 ps, 1.5%; branch 1 at q = (0, 1/5, 1/9), ×4, 19 cm⁻¹, 1.9 km/s, 11 ps, 1.4%; branch 1 at q = (1/7, 0, 1/9), ×4, 14 cm⁻¹, 1.5 km/s, 17 ps, 1.4%. The modes nearest Γ also stand for the longer waves that the mesh misses, so their shares, and those of the lowest frequencies, depend on the mesh. The four-phonon rates are sampled at random, so the lifetime and share of a mode that is scattered mostly that way can be far off.", "It would be 18% higher without four-phonon scattering, the same with one isotope of each element, and 3% lower by relaxation times, which treat every collision as resisting the flow. Tunnelling between modes gives 35% of it, or 0.40 W/(m K), which is left out of the shares of the heat above. Our own correction for the longest sound waves, which phono3py's mesh samples poorly, gives 7% of the conductivity. In grains of 100 nm, whose walls scatter every phonon, it is 1.09 W/(m K), or 95% as much. That includes 0.40 W/(m K) of tunnelling, which was calculated again with the walls' scattering added to the modes' widths. Of the heat in those grains, tunnelling aside, half is carried below 55 cm⁻¹ and nine tenths below 382, and the lowest three branches carry 50%. With tunnelling, the conductivity within such a grain is 0.85 W/(m K) along a, 1.51 along b and 0.91 along c. Tunnelling isn't calculated again for the mean values without four-phonon scattering and with one isotope of each element, but is held at 0.40 W/(m K).", "By the fitted force constants, the lowest optical mode at Γ is 62 cm⁻¹, moving the atoms mostly along b, with 57% of its kinetic energy on Ag, 25% on F (17% on F2) and 18% on K; and the lowest mode of the waves that double the cell, at q = (0, 1/2, 0), is 36 cm⁻¹, moving the atoms mostly along a, with 51% of its kinetic energy on Ag, 29% on F (20% on F2) and 20% on K. Under 40 cm⁻¹ the fit can be off by tens of cm⁻¹, and can hide a weak instability. A mode can be low because its atoms are heavy, so these shares needn't show which atom is held most loosely.", "At 300 K its phonons are strongly damped. Heat then also shifts their frequencies, which is left out, and can change the value by a third or more.", "A separate calculation of its harmonic spectrum, by frozen waves, found no imaginary mode at its own wavevectors.", "The remaining notes are on the crystal's structure and ground state.", "The crystal's relaxation moved far from the starting structure.", "Without a U, the gap in r²SCAN of a compound with moments on an open d shell can be several times too narrow."]}, "run_times": {"this_property": ["Drawing of randomly displaced supercells: 2 s on 4 vCPUs (Intel Xeon).", "r²SCAN single point, 74 runs (spin-polarised): from 38 s (60 atoms, 18 k-points) to 4.2 min (100 atoms, 36 k-points) on 16 vCPUs (AMD EPYC), summing to 1.8 h.", "phono3py and FourPhonon, phonon Boltzmann transport with three-phonon scattering and randomly sampled four-phonon processes, after a fit of force constants to given forces (20 atoms, 315 three-phonon q-points): 4.7 min on 16 vCPUs (AMD EPYC).", "Together these used 30 vCPU-hours."]}}